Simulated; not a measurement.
{"formula": "Hf4ZnInC2", "space_group": "P-6m2", "property": "optical response and colour of a metal", "method": {"name": "r²SCAN", "program": "dft", "known_error": "In our tests on 21 metals, its reflectance near 633 nm missed the measured one by 4 percentage points in the median, but by 19 to 28 in copper, TiN and AuAl₂, and in an earlier test by 38 in VN."}, "notes": ["The spectrum is that of independent particles, without local fields or spin–orbit coupling. The free electrons' damping isn't calculated, but taken as 0.1 eV. The transitions between bands are smeared by 0.1 eV, and their lifetimes, which would smooth peaks and dips, are left out.", "A reflectance is a flat surface's at normal incidence, and the colour is that of its mirror reflection in daylight. They and ε are means over polarisations. The film is free-standing and has that mean ε, and the sunlight is AM1.5G. The sphere is far smaller than the wavelength, and a value for a range is a mean over photon energy. The dip is the lowest clear local minimum from 390 to 750 nm, and its place is only rough.", "The lowest plasmon is taken as the first energy at which ε₁ rises through zero with an ε₂ under 2, or under 5 if that zero is sharp. The strongest peak of energy loss can lie far higher. Over 8 eV ε₁ often grazes zero, so the plasmon can be many eV wide, and another zero could have counted. Its energy hasn't been tested against measurement."], "values": {"unscreened_plasma_energy_of_free_electrons_eV": 4.18, "least_unscreened_plasma_energy_over_polarisations_eV": 1.63, "polarisation_of_plasmon_and_onset": "across c", "lowest_plasmon_eV": 15.94, "interband_onset_eV": null, "reflectance_percent": {"450 nm": 41, "550 nm": 39, "633 nm": 48, "650 nm": 50}, "permittivity_at_633_nm": {"ε1": -0.19, "ε2": 13}, "dip_in_reflectance": {"wavelength_nm": 550, "reflectance_percent": 39}, "interband_ε2": {"0.5 eV": 25, "0.75 eV": 31, "1 eV": 28, "1.25 eV": 20, "1.5 eV": 19, "2 eV": 12, "3 eV": 12, "5 eV": 8.2}, "plasmonic_quality_−ε1/ε2_at_633_nm": 0.02, "colour_CIELAB": {"L*": 70, "a*": 4, "b*": -1, "C*": 5}, "sunlight_absorbed_by_an_opaque_piece_percent": 47, "daylight_through_a_10_nm_film_percent": 37, "width_of_hyperbolic_range_eV": 0.0, "absorption_of_a_small_sphere_in_water_um2_per_um3": {"400 to 700 nm": 17, "700 to 1350 nm": 6.3}, "mean_interband_ε2_from_800_to_2500_nm": 25}, "structure": {"cell": {"a": 3.286, "c": 14.504}, "sites": [["Hf", "2g", 0, 0, 0.3286], ["Hf", "2h", "1/3", "2/3", 0.1575], ["Zn", "1a", 0, 0, 0], ["In", "1d", "1/3", "2/3", 0.5], ["C", "2i", "2/3", "1/3", 0.2442]], "relaxed_in": "r²SCAN", "starting_structure": "a calculated one from the Open Quantum Materials Database"}, "ground_state": {"method": "r²SCAN", "program": "dft", "energy_above_hull_meV_per_atom": 59, "magnetic_order": "none"}, "notes_on_the_results": {"notes": ["The free electrons' plasma energy is 4.18 eV (5.0 across c and 1.6 along c). The plasmon is given for light polarised across c, where the crystal conducts best. That polarisation's ε₁ first rises through zero at 2.08 eV, but with an ε₂ of 9.5 that is too damped to count as a plasmon. The lowest zero that is sharp, or has little loss, is the plasmon at 15.94 eV.", "Up to 8 eV, the mean ε₂ of the transitions between bands has local peaks of 34 at 0.8 eV and 7.8 at 7.2 eV. For light polarised across c, the ε₂ of the transitions between bands is already over 1 at 0.3 eV, the lowest energy that is looked at, so no onset is given. A clear window, in which it stays under 1 just above the plasmon, is looked for only where the plasmon lies under 5 eV.", "At 633 nm, by axis, ε is −2.7 + 11i across c and 4.8 + 16i along c. Depending on the polarisation, it reflects 49% across c and 47% along c, a contrast of 3 points by the unrounded values.", "Between 0.5 and 5 eV, a small sphere of it in water absorbs with its most prominent peak at 2.06 eV, where its cross-section for each volume is 18 μm² per μm³ and ε is −0.48 + 9.6i for the polarisation that absorbs most. By 5 eV that cross-section has risen further, to 54. The sphere's plasmon needs ε₁ near −3.5 and a small ε₂.", "From 0.3 eV, the lowest energy that is looked at, to 2.08 eV, ε₁ is negative for one polarisation and positive for another, and that is the widest of several such stretches. But to count as hyperbolic it has to be larger in size than ε₂ in both, and no such range is 0.05 eV wide. Within that stretch it comes nearest at 0.64 eV, where ε is −28 + 33i across c and 16 + 28i along c."]}, "run_times": {"this_property": ["r²SCAN single point with independent-particle optics (8 atoms, 507 k-points, 131 bands, k·p interpolation between the k-points): 87 s on 4 vCPUs (AMD EPYC)."]}}